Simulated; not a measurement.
{"material": "amorphous Y₅₅Hf₂₀Zr₂₀Si₅ oxide", "nominal_atomic_percent": {"Hf": 7.34, "O": 63.3, "Si": 1.83, "Y": 20.18, "Zr": 7.34}, "how_its_cells_were_made": "The learned potential PET-MAD-S 1.6 cooled 6 melts of about 99 atoms (starting temperature 3700 to 4100 K) at 82 to 270 K/ps, with its pressure corrected to DFT's, to 45% of their starting temperature, and then to 300 K in a few ps. VASP, in r²SCAN+rVV10 without spin, then relaxed each glass's atoms and volume at 0 K. Springs kept the hot anions from pairing. So fast a quench leaves more disorder than a real glass has, and the composition may really crystallise or unmix.", "cell": "Number 3 of 6. One cell's values scatter about the glass's.", "atoms_in_the_cell": {"Hf": 8, "O": 64, "Si": 1, "Y": 20, "Zr": 8}, "structure": {"method": "A learned potential's quench, last relaxed in r²SCAN+rVV10 by our DFT code.", "cubic_cell_side_angstrom": 10.998, "positions_angstrom": {"Hf": [[6.02, 8.52, 6.64], [7.53, 10.27, 3.74], [6.14, 3.32, 8.14], [1.82, 2.95, 5.38], [6.66, 10.97, 9.43], [2.16, 5.7, 0.34], [0.68, 2.5, 0.14], [8.97, 2.17, 8.81]], "O": [[6.77, 4.47, 4.02], [5.73, 0.57, 0.14], [5.1, 2.88, 1.51], [2.92, 1.31, 1.46], [2.9, 7.27, 10.18], [0.89, 1.23, 4.8], [2.88, 10.37, 6.32], [2.27, 3.73, 0.79], [10.87, 2.48, 2.0], [1.85, 9.02, 8.14], [4.26, 5.66, 0.64], [5.72, 2.7, 6.19], [3.1, 10.09, 3.34], [10.56, 6.82, 7.32], [2.72, 2.02, 6.99], [3.44, 2.24, 4.27], [0.39, 0.56, 10.86], [9.05, 8.89, 1.48], [4.37, 3.92, 9.3], [6.5, 1.15, 3.31], [8.77, 0.45, 5.02], [1.91, 2.42, 9.5], [1.4, 4.11, 3.67], [1.88, 8.13, 5.43], [9.22, 5.72, 5.19], [10.18, 3.2, 10.06], [8.41, 0.87, 10.34], [7.37, 3.2, 9.74], [5.29, 1.52, 8.62], [7.61, 9.28, 10.16], [8.71, 6.36, 2.06], [6.03, 6.99, 2.33], [7.78, 0.65, 7.85], [5.85, 7.0, 5.33], [2.99, 0.02, 9.81], [6.04, 10.19, 5.29], [9.58, 7.2, 10.54], [5.45, 8.01, 10.83], [3.73, 9.48, 0.88], [8.78, 5.4, 8.58], [5.68, 5.11, 7.51], [3.99, 8.02, 7.14], [0.37, 10.38, 2.94], [0.11, 6.83, 3.53], [2.87, 4.76, 5.95], [0.12, 5.51, 1.04], [8.54, 8.57, 4.18], [6.4, 9.51, 2.2], [8.76, 0.42, 2.3], [8.31, 3.23, 7.11], [0.47, 3.82, 6.79], [9.56, 2.93, 4.28], [5.42, 10.04, 8.08], [10.42, 1.06, 7.91], [10.92, 9.86, 5.86], [10.04, 9.39, 8.68], [8.15, 8.84, 6.77], [8.2, 3.75, 1.54], [7.0, 5.98, 10.93], [1.29, 5.42, 9.51], [2.37, 6.99, 2.0], [0.58, 8.69, 0.31], [4.03, 4.99, 3.31], [6.39, 7.5, 8.3]], "Si": [[2.64, 8.77, 6.74]], "Y": [[3.89, 9.13, 9.57], [5.06, 4.86, 5.43], [7.41, 1.79, 1.18], [2.19, 6.12, 4.08], [3.99, 1.99, 10.47], [4.71, 0.75, 6.55], [10.31, 7.81, 5.36], [1.82, 10.39, 1.17], [4.77, 0.08, 2.26], [6.14, 4.8, 1.8], [7.53, 6.64, 4.03], [7.53, 2.51, 4.91], [2.38, 4.1, 8.17], [8.49, 7.62, 8.62], [5.26, 6.09, 9.56], [9.7, 10.09, 10.77], [10.11, 4.52, 2.94], [1.54, 0.54, 8.3], [0.61, 7.58, 9.24], [8.98, 5.0, 10.76]], "Zr": [[10.49, 7.47, 1.62], [10.23, 1.18, 3.43], [4.28, 7.62, 1.45], [1.59, 10.32, 4.54], [9.35, 10.53, 6.95], [3.32, 3.2, 2.54], [9.75, 4.88, 6.93], [7.34, 7.93, 0.85]]}}, "density": {"method": "The volume that VASP's r²SCAN+rVV10 gave after the learned potential's quench.", "known_error": "It was 4% from the measured density (root mean square) in 45 oxide glasses and dense films.", "g_per_cm3": 6.23}, "thermal_conductivity": {"method": "Calculated by the harmonic theory of Allen and Feldman, in r²SCAN+rVV10 without spin, by our plane-wave PAW DFT code. That relaxed the cell's atoms again at its volume, to 0.003 eV/Å, and found its force constants by perturbation theory, at 500 eV and Γ. They were interpolated to 4×4×4 wavevectors, with the long-ranged forces of the Born charges. A mode's diffusivity sums its couplings to the others by the heat flux, and we gave that sum's delta function a Gaussian's standard deviation of 1.1 meV, which is four spacings of the lower half of the modes. The modes have Bose–Einstein statistics, and the structure is frozen at every temperature. Anharmonicity, the long free paths of sound waves, any electrons' heat and a film's interfaces are left out.", "known_error": "It usually reads low, and it failed its check on films. For about 55 bulk oxide glasses at room temperature, it gave a median 0.8 of the measured value, and 0.65 to 1.1 for eight in ten. About a quarter of those were measured as diffusivities, which we multiplied by our own heat capacities. For 19 oxide and nitride films the median was 0.8 too, but that range was 0.5 to 1.6, and it predicted the changes between one laboratory's films no better than assuming none. In–Zn and In–Ga–Zn oxides read 0.45 to 0.75, and no oxide of Hf or Zr could be checked. Other temperatures are nearly unchecked, and the cold values can be much lower still, as Si₃N₄'s was at 100 K.", "at_300_k_w_per_m_k": 0.889, "along_x_y_and_z_at_300_k_w_per_m_k": [0.901, 0.91, 0.855], "by_temperature_w_per_m_k": {"100 K": 0.452, "150 K": 0.628, "200 K": 0.75, "250 K": 0.832, "300 K": 0.889, "400 K": 0.956, "500 K": 0.992, "600 K": 1.01}}, "dielectric_response": {"method": "Perturbation theory in r²SCAN+rVV10 by our DFT code, on a shifted 2×2×2 mesh, with the ions' part from the harmonic modes at Γ. One soft mode can dominate that part in a cell.", "known_error": "These weren't themselves checked against measurements. In 356 oxide cells both constants were a median 2% above those of a method in VASP, whose static constant erred by about 25% against measured oxides. That one was 1.6 to 1.8 times too high for five of nine films with much La or Zr, and only 0.4 to 0.6 of the four highest measured constants, those of Nb₂O₅, SrTa₂O₆, LaLuO₃ and a bismuth borate.", "electronic_dielectric_constant": 4.2, "static_dielectric_constant": 20.7, "mean_born_charges_e": {"Hf": 4.91, "O": -2.48, "Si": 3.3, "Y": 3.84, "Zr": 4.95}}, "notes_on_the_results": {"remarks": ["1 of the 6 melts showed Bragg peaks at first, and ended amorphous only when cooled again, faster."]}, "run_times": ["r²SCAN+rVV10 relaxation, perturbation theory with a field and Allen–Feldman sums in our DFT code (101 atoms): 806 s on 16 vCPUs (AMD EPYC)."]}